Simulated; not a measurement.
{"material": "amorphous SiO₂/largely crystalline HfO₂ with an oxide layer of 50% Lu and 50% Yb", "family": "dipole layers between amorphous silica and largely crystalline hafnia", "design": {"dopant": "Lu", "codopant": "Yb", "share": 50}, "added_cations_1e14_per_cm2": {"Lu": 3.63, "Yb": 3.63}, "method": "Learned potentials made this structure. NEP89 quenched the two films, and PET-MAD relaxed them, and then, with every mass set to 25 u, melted the middle of the stack at 5000 K, held it at 3200 K for 4.5 ps, cooled it to 1400 K in 9 ps and then to 100 K, and relaxed it. r²SCAN in VASP at 420 eV (PAW, Γ point, dipole correction) then relaxed it for up to 12 steps, towards 0.12 eV/Å. Atoms tagged 0 stayed where the potentials put them, and those tagged 2 moved as one body. A threshold shift is the vacuum step of a blank, which is the same stack with a layer of HfO₂, less this stack's. The learned potential is poor for open 4f shells, so it melted Lu in place of Yb, and only the DFT relaxation tells the two apart. There Yb is trivalent, with its 4f electrons held in the core, so their levels are left out of the gap. Our DFT code has no PAW file of Eu, Gd or Yb with 4f in the core, so VASP calculated these cells. The undoped ones are our DFT code's.", "check_against_measurements": "This method missed its check: for six elements, differences between mean shifts were 0.32 V off, where 0.25 was allowed and predicting no change gives 0.44. That supports a large change's direction, and not its size. The other quantities are unchecked. No measured shift was compared for Lu. No measured shift was compared for Yb.", "limits": "There is no silicon channel, gate metal or fixed charge, and the layer was put at the interface by hand. The potentials have no explicit long-range electrostatics. PET-MAD's energies favour large dipoles more than r²SCAN's do, so it probably exaggerates differences between layers. The slab's free faces can set its gap. The melt's height is fixed by an assumed volume for each oxide, which the added thickness mostly repeats.", "note": "This is one small glass. Its step scatters from glass to glass by 0.6 to 1.2 V, depending on the layer, so only the mean of many is a prediction. A state's shares are of its weight inside VASP's PAW spheres, and another division would give other shares.", "zero_of_the_shifts": "The blank only adds HfO₂ to HfO₂, which should shift nothing, yet its vacuum step lies 0.26 ± 0.05 V from that of the stack with no layer, for an unknown cause. So the zero of these shifts is unsure by about that much, and those from the blank were mostly more negative than the measured ones.", "threshold_shift_of_all_cells_V": {"mean": -0.288, "standard_error": 0.083, "cells": 128, "mean_from_the_stack_with_no_layer": -0.023}, "r2SCAN": {"vacuum_step_hafnia_less_silica_eV": -0.55, "slab_gap_eV": 4.194, "highest_filled_state_shares": {"O": 0.92, "Si": 0.0, "Hf": 0.04, "Yb": 0.04, "Lu": 0.01}, "lowest_empty_state_shares": {"O": 0.48, "Si": 0.36, "Hf": 0.05, "Yb": 0.06, "Lu": 0.06}, "threshold_shift_V": -1.058, "largest_force_left_eV_per_angstrom": 0.43, "dopants": {"Lu": {"effective_coordination_number": 4.7, "oxygen_bond_angstrom": 2.149, "share_of_its_oxygens_on_Si": 0.38, "share_of_its_oxygens_on_Hf": 0.56}, "Yb": {"effective_coordination_number": 5.12, "oxygen_bond_angstrom": 2.211, "share_of_its_oxygens_on_Si": 0.35, "share_of_its_oxygens_on_Hf": 0.7}}, "Si_O_Si_bridges": 42, "oxygens_on_one_Si": 12, "O_O_bonds": 0}, "structure_from_the_learned_potentials": {"cell_angstrom": [10.5, 10.5, 29.0], "elements": "O O O Si O Si O Si O O O Si Si O Si O Si O O Si O O O Si Si O O O Si Si O Si O Si O Si O Si O Si O O Si O Si O O O O Si O O O O O O O O O O Si O Si O Si O O O O O Si O Hf Hf O Hf O O O O O O Hf O Hf Hf O Hf O Hf O O O O O Hf Hf Hf O O Hf O Hf O O O O Hf Hf O O O Hf O O O Hf O O Hf O O O Hf O O O O O O Hf O Hf O O O Hf O O Hf O O Hf O Yb Yb O Lu O O Yb Yb O O O Lu O Lu O O Lu O O O", "tags": "11101001101000111110100100000011100101010110010010110101001111001000111022211212212212111122111211121212112121212212112221222121211121221212122111111111111111111111", "positions_angstrom": [[2.406, 6.012, 9.881], [3.54, 2.11, 12.172], [3.719, 0.036, 9.236], [3.048, 6.274, 8.421], [5.562, 5.66, 9.551], [3.704, 4.766, 5.956], [3.866, 1.414, 7.466], [2.686, 8.967, 11.431], [0.289, 7.722, 15.164], [5.513, 8.206, 5.341], [6.735, 5.473, 11.845], [8.765, 9.824, 6.274], [5.03, 0.634, 8.283], [2.208, 0.648, 5.518], [0.34, 7.199, 19.168], [6.159, 0.095, 10.745], [5.625, 7.134, 8.942], [8.422, 10.448, 12.152], [8.317, 1.434, 9.881], [8.962, 6.721, 6.465], [2.107, 7.492, 12.02], [8.94, 5.704, 7.745], [10.147, 10.12, 5.43], [2.241, 5.915, 11.467], [7.987, 1.631, 8.261], [7.657, 6.452, 5.495], [0.04, 3.918, 8.902], [5.44, 9.821, 7.392], [5.764, 9.775, 5.785], [8.961, 4.293, 8.542], [4.255, 8.744, 11.28], [5.811, 9.047, 11.146], [1.206, 1.34, 9.164], [3.611, 1.467, 5.866], [2.461, 5.691, 5.353], [6.414, 4.684, 10.516], [8.666, 0.412, 7.464], [0.22, 3.88, 12.475], [1.766, 6.825, 7.6], [2.016, 10.42, 8.898], [6.324, 6.992, 7.539], [7.863, 4.327, 9.771], [3.707, 3.404, 11.231], [6.371, 1.542, 8.334], [6.106, 6.777, 5.933], [7.153, 2.069, 12.32], [8.414, 3.063, 7.612], [5.112, 5.533, 5.53], [1.778, 9.334, 10.12], [1.471, 6.856, 5.991], [6.377, 8.163, 9.922], [6.382, 4.436, 14.464], [4.819, 0.511, 5.19], [3.389, 4.879, 11.978], [8.879, 8.308, 6.87], [5.274, 3.479, 10.713], [3.632, 4.993, 7.577], [3.628, 3.132, 5.544], [7.362, 6.72, 15.355], [0.226, 2.807, 11.213], [7.96, 9.164, 13.16], [6.509, 8.722, 12.566], [1.202, 9.896, 5.936], [1.726, 8.403, 5.456], [7.474, 0.964, 11.2], [1.096, 9.805, 7.54], [4.09, 7.516, 8.62], [7.354, 10.024, 5.457], [9.226, 4.079, 13.048], [2.538, 3.353, 10.047], [1.008, 2.85, 9.77], [10.402, 6.494, 5.723], [4.242, 9.403, 23.376], [9.499, 9.398, 23.389], [5.389, 0.65, 23.81], [4.803, 9.814, 19.393], [2.338, 2.891, 17.819], [0.463, 2.398, 21.992], [10.067, 5.769, 19.1], [5.714, 5.902, 21.992], [5.385, 4.152, 23.806], [4.699, 1.632, 19.235], [4.238, 5.899, 23.376], [8.245, 2.398, 21.806], [3.79, 10.135, 16.362], [1.58, 0.65, 22.274], [7.232, 3.99, 20.087], [7.883, 6.004, 19.427], [5.594, 9.777, 17.646], [5.825, 3.352, 18.636], [0.466, 9.4, 21.993], [8.24, 5.901, 21.805], [1.782, 0.938, 20.2], [4.309, 4.302, 19.626], [8.499, 9.807, 17.442], [1.575, 7.648, 22.27], [3.1, 3.841, 16.119], [2.966, 2.472, 19.714], [7.033, 7.638, 20.204], [2.949, 0.654, 23.749], [8.554, 2.037, 19.643], [0.142, 7.644, 23.804], [3.434, 6.167, 19.781], [5.385, 7.65, 23.807], [3.494, 2.837, 14.543], [6.847, 0.211, 20.082], [8.203, 0.65, 23.767], [5.898, 5.481, 16.045], [4.24, 2.399, 23.378], [0.194, 0.396, 13.774], [2.988, 5.896, 21.787], [1.234, 4.718, 16.264], [1.576, 4.148, 22.271], [2.994, 9.411, 21.789], [3.322, 8.434, 15.693], [5.72, 9.403, 21.997], [2.131, 1.355, 13.686], [4.428, 7.826, 19.566], [2.945, 4.151, 23.745], [9.497, 2.395, 23.388], [0.46, 5.897, 21.988], [6.588, 5.272, 17.977], [8.2, 7.65, 23.762], [6.83, 4.15, 22.288], [0.142, 4.147, 23.806], [5.08, 3.542, 16.761], [2.992, 2.398, 21.788], [7.669, 1.992, 15.034], [2.946, 7.652, 23.739], [0.642, 8.005, 17.781], [8.195, 9.229, 19.37], [9.017, 7.951, 12.967], [9.494, 5.896, 23.387], [3.05, 10.014, 18.327], [8.199, 4.149, 23.762], [8.249, 9.408, 21.806], [0.835, 4.276, 18.248], [0.146, 0.647, 23.809], [9.884, 8.256, 19.948], [6.834, 0.651, 22.291], [1.675, 7.493, 20.12], [5.719, 2.4, 21.998], [6.83, 7.651, 22.288], [1.712, 4.113, 20.139], [9.08, 1.818, 13.602], [5.704, 2.404, 14.079], [5.228, 0.651, 15.287], [8.879, 8.1, 16.186], [2.321, 9.946, 12.652], [0.875, 2.972, 13.641], [1.976, 6.967, 16.285], [0.996, 9.81, 19.237], [2.259, 5.92, 18.225], [8.267, 7.373, 18.07], [7.286, 2.039, 18.096], [7.082, 0.532, 16.432], [7.988, 9.623, 14.704], [0.5, 8.828, 13.468], [9.829, 3.097, 18.66], [3.901, 5.691, 15.842], [7.889, 5.715, 13.465], [2.345, 0.662, 15.49], [9.588, 0.352, 19.603], [0.831, 5.302, 12.004]]}, "structure_after_r2SCAN": {"cell_angstrom": [10.5, 10.5, 29.0], "elements": "O O O Si O Si O Si O O O Si Si O Si O Si O O Si O O O Si Si O O O Si Si O Si O Si O Si O Si O Si O O Si O Si O O O O Si O O O O O O O O O O Si O Si O Si O O O O O Si O Hf Hf O Hf O O O O O O Hf O Hf Hf O Hf O Hf O O O O O Hf Hf Hf O O Hf O Hf O O O O Hf Hf O O O Hf O O O Hf O O Hf O O O Hf O O O O O O Hf O Hf O O O Hf O O Hf O O Hf O Yb Yb O Lu O O Yb Yb O O O Lu O Lu O O Lu O O O", "tags": "11101001101000111110100100000011100101010110010010110101001111001000111022211212212212111122111211121212112121212212112221222121211121221212122111111111111111111111", "positions_angstrom": [[2.399, 6.018, 9.87], [3.438, 2.086, 12.007], [3.742, 0.046, 9.245], [3.048, 6.274, 8.421], [5.578, 5.708, 9.613], [3.704, 4.766, 5.956], [3.866, 1.414, 7.466], [2.816, 8.982, 11.393], [0.558, 7.754, 15.037], [5.513, 8.206, 5.341], [6.859, 5.501, 11.843], [8.765, 9.824, 6.274], [5.03, 0.634, 8.283], [2.208, 0.648, 5.518], [0.732, 7.236, 19.025], [6.249, 0.133, 10.814], [5.637, 7.157, 8.948], [8.577, 10.438, 12.092], [8.361, 1.458, 9.867], [8.962, 6.721, 6.465], [2.255, 7.505, 11.996], [8.94, 5.704, 7.745], [10.147, 10.12, 5.43], [2.339, 5.932, 11.462], [7.987, 1.631, 8.261], [7.657, 6.452, 5.495], [0.04, 3.918, 8.902], [5.44, 9.821, 7.392], [5.764, 9.775, 5.785], [8.961, 4.293, 8.542], [4.379, 8.748, 11.243], [5.936, 9.061, 11.133], [1.246, 1.358, 9.14], [3.611, 1.467, 5.866], [2.461, 5.691, 5.353], [6.455, 4.708, 10.538], [8.666, 0.412, 7.464], [0.388, 3.877, 12.5], [1.766, 6.825, 7.6], [2.033, 10.427, 8.902], [6.324, 6.992, 7.539], [7.87, 4.33, 9.757], [3.751, 3.401, 11.15], [6.371, 1.542, 8.334], [6.106, 6.777, 5.933], [7.331, 2.083, 12.367], [8.414, 3.063, 7.612], [5.112, 5.533, 5.53], [1.827, 9.337, 10.128], [1.471, 6.856, 5.991], [6.444, 8.223, 9.85], [6.73, 4.5, 14.413], [4.819, 0.511, 5.19], [3.49, 4.877, 11.916], [8.879, 8.308, 6.87], [5.345, 3.475, 10.711], [3.632, 4.993, 7.577], [3.628, 3.132, 5.544], [7.632, 6.8, 15.242], [0.376, 2.84, 11.213], [8.134, 9.147, 13.092], [6.675, 8.679, 12.523], [1.202, 9.896, 5.936], [1.726, 8.403, 5.456], [7.587, 0.986, 11.223], [1.096, 9.805, 7.54], [4.09, 7.516, 8.62], [7.354, 10.024, 5.457], [9.385, 4.066, 13.043], [2.617, 3.405, 9.919], [1.077, 2.882, 9.731], [10.402, 6.494, 5.723], [4.654, 9.456, 23.226], [9.91, 9.451, 23.238], [5.8, 0.703, 23.66], [5.151, 9.818, 19.314], [2.71, 2.93, 17.705], [0.874, 2.451, 21.841], [10.452, 5.805, 18.964], [6.126, 5.955, 21.841], [5.796, 4.205, 23.655], [5.083, 1.681, 19.084], [4.65, 5.952, 23.225], [8.656, 2.451, 21.655], [4.142, 10.129, 16.297], [1.992, 0.703, 22.123], [7.616, 4.02, 19.936], [8.267, 6.037, 19.287], [5.965, 9.753, 17.589], [6.208, 3.384, 18.475], [0.877, 9.452, 21.843], [8.652, 5.954, 21.654], [2.18, 0.985, 20.062], [4.699, 4.344, 19.457], [8.889, 9.824, 17.329], [1.986, 7.701, 22.119], [3.436, 3.844, 15.994], [3.367, 2.52, 19.584], [7.445, 7.685, 20.07], [3.36, 0.707, 23.599], [8.917, 2.083, 19.519], [0.554, 7.697, 23.653], [3.788, 6.179, 19.633], [5.796, 7.703, 23.656], [3.792, 2.82, 14.416], [7.263, 0.284, 19.965], [8.614, 0.703, 23.616], [6.204, 5.547, 15.957], [4.651, 2.452, 23.228], [0.409, 0.393, 13.774], [3.399, 5.949, 21.636], [1.572, 4.716, 16.137], [1.988, 4.201, 22.121], [3.405, 9.464, 21.638], [3.68, 8.412, 15.677], [6.132, 9.456, 21.846], [2.329, 1.336, 13.646], [4.801, 7.827, 19.47], [3.357, 4.204, 23.594], [9.908, 2.448, 23.238], [0.871, 5.95, 21.838], [6.955, 5.3, 17.84], [8.611, 7.703, 23.611], [7.242, 4.203, 22.137], [0.553, 4.2, 23.656], [5.437, 3.554, 16.59], [3.404, 2.45, 21.637], [7.966, 2.016, 15.063], [3.357, 7.705, 23.588], [1.038, 8.042, 17.638], [8.582, 9.279, 19.272], [9.193, 7.939, 12.865], [9.906, 5.949, 23.237], [3.436, 10.038, 18.259], [8.61, 4.202, 23.611], [8.66, 9.46, 21.655], [1.208, 4.307, 18.125], [0.558, 0.7, 23.658], [10.273, 8.301, 19.794], [7.246, 0.704, 22.14], [2.062, 7.507, 19.988], [6.13, 2.453, 21.847], [7.241, 7.704, 22.138], [2.118, 4.172, 19.997], [9.309, 1.805, 13.594], [6.026, 2.466, 14.205], [5.574, 0.644, 15.279], [9.18, 8.124, 16.085], [2.483, 9.952, 12.625], [1.046, 2.948, 13.644], [2.272, 6.942, 16.121], [1.345, 9.874, 19.112], [2.618, 5.953, 18.071], [8.645, 7.374, 17.934], [7.659, 2.074, 17.977], [7.416, 0.515, 16.407], [8.227, 9.638, 14.624], [0.649, 8.85, 13.36], [10.218, 3.131, 18.564], [4.212, 5.692, 15.71], [8.12, 5.752, 13.382], [2.686, 0.644, 15.432], [9.955, 0.4, 19.479], [0.959, 5.327, 12.07]]}, "run_times": ["melt and quench of 2 cells with the learned potential PET-MAD, 64 runs (164 atoms): 2,031 to 5,452 s each on 4 vCPUs (AMD EPYC, Intel Xeon).", "r²SCAN relaxation in VASP, 128 runs (164 atoms): 2,058 to 8,592 s each on 16 vCPUs (AMD EPYC, Intel Xeon).", "HSE06 single point in VASP, 4 runs (164 atoms): 1,301 to 2,022 s each on 16 vCPUs (AMD EPYC, Intel Xeon)."]}